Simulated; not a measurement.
{"formula": "ZrFeSi2", "space_group": "Cmce", "property": "relaxed structure and formation energy", "method": {"name": "r²SCAN", "program": "dft", "known_error": "On magnetic metals in our tests, it missed measured formation enthalpies by 0.08 eV per atom and volumes by 2% on average. Its competing phases and elements may have used one too. Put on one zero, their energies agreed within 0.13 meV per atom in nine of ten, but about one magnetic run in fifty ended in another state."}, "notes": ["A learned potential took the relaxation's first steps, and DFT finished it. No distortion of lower symmetry was looked for, except any that an order of spins or orbitals brings, so the crystal may be unstable against one.", "The hull is built from a list of measured and predicted phases of these elements, in the same method. Most of those were relaxed by a learned potential and then loosely by DFT, which in a few left the potential's cell as it was.", "In our tests the cohesive energies of 22 transition metals missed by 0.4 eV per atom on average, and a compound carries its elements' errors in proportion.", "The states at the Fermi level are averaged over about 0.1 eV.", "A label such as Zr1 counts that element's sites, in the structure's order.", "The formation energy is relative to ω-Zr (lower in r²SCAN than its usual form), ferromagnetic bcc Fe and diamond Si.", "Our list of phases has no other structure of this formula, so none was compared.", "r²SCAN puts the magnetic metals Cr, Fe and Co too low in energy beside many of their compounds, so one that has been made can seem unstable, most of all where that element is among its competing phases. In our tests, the formation energies of CoSb, Co₂P, Zr₂Co, HfCo₂, FeGe, FeSi and Cr₃Si lay about 0.1 to 0.2 eV per atom above measured ones, but those of Pt's alloys with Cr or Fe (CrPt₃, FePt, FePt₃ and Fe₃Pt) lay about as far below.", "r²SCAN can give a metal moments that are too large, or that the real one lacks, and can choose the wrong order."], "caution": "Some of these results are doubtful; see the notes after them.", "values": {"formation_energy_eV_per_atom": -0.612, "energy_above_hull_meV_per_atom": 32, "cohesive_energy_eV_per_atom": 5.53, "band_gap_eV": 0.0, "states_at_fermi_level_per_eV_per_atom": 0.46, "unenhanced_sommerfeld_coefficient_mJ_per_K2_per_mol_of_atoms": 1.08, "density_g_per_cm3": 5.88, "volume_Å3_per_atom": 14.36, "magnetic_order": "ferrimagnetic", "kind_of_order_is_decided_in_this_method": false, "net_moment_μB_per_formula_unit": 0.04, "dimensions_of_bonding": 3, "is_polar": false, "nearest_neighbours_Å": {"Fe–Si": 2.33, "Si–Si": 2.35, "Zr–Si": 2.72}, "neighbours": {"Zr1": "8 Si at 2.74 to 2.85 Å, 5 Fe (2 at 2.95, 2 at 3.02 and 1 at 3.25 Å) and 3 Zr (1 at 3.26 and 2 at 3.34 Å)", "Zr2": "8 Si at 2.77 to 2.88 Å, 4 Fe (2 at 2.98 and 2 at 3.02 Å) and 3 Zr (1 at 3.26 and 2 at 3.28 Å)", "Zr3": "7 Si at 2.72 to 2.84 Å, 5 Fe (2 at 3.01, 2 at 3.04 and 1 at 3.16 Å) and 4 Zr (2 at 3.20 and 2 at 3.28 Å)", "Fe1 and Fe2": "6 Si at 2.41 to 2.49 Å, 2 Fe at 2.54 Å and 4 Zr at 2.95 to 3.04 Å [icosahedron]", "Fe3": "6 Si at 2.33 to 2.49 Å and 6 Zr (4 at 3.02, 1 at 3.16 and 1 at 3.25 Å) [distorted icosahedron]", "Si1": "2 Fe at 2.33 Å, 2 Si at 2.45 and 2.64 Å and 4 Zr (2 at 2.85 and 2 at 2.88 Å)", "Si2": "2 Fe at 2.35 Å, 2 Si at 2.54 Å and 6 Zr (2 at 2.77 and 4 at 2.80 Å)", "Si3 and Si4": "2 Si (1 at 2.35 and 1 at 2.83 to 2.85 Å), 3 Fe at 2.46 to 2.49 Å and 3 Zr at 2.77 to 2.80 Å", "Si5": "4 Fe (2 at 2.46 and 2 at 2.49 Å), 3 Zr (1 at 2.72, 1 at 2.74 and 1 at 2.77 Å) and 2 Si at 2.92 Å", "Si6": "4 Fe (2 at 2.41 and 2 at 2.44 Å), 4 Zr (1 at 2.75, 1 at 2.79 and 2 at 2.84 Å) and 4 Si (1 at 2.83, 1 at 2.85 and 2 at 2.92 Å) [distorted icosahedron]"}, "lowest_mixture_of_other_formulas": [{"formula": "Zr4Fe4Si7", "space_group": "I4/mmm", "share_of_atoms": 0.75, "formation_energy_eV_per_atom": -0.67, "structure_is_from": "the Materials Project"}, {"formula": "FeSi2", "space_group": "Cmce", "share_of_atoms": 0.15, "formation_energy_eV_per_atom": -0.284, "structure_is_from": "the Materials Project"}, {"formula": "ZrSi", "space_group": "Cmcm", "share_of_atoms": 0.1, "formation_energy_eV_per_atom": -0.98, "structure_is_from": "the Materials Project"}], "energy_above_that_mixture_meV_per_atom": 32}, "structure": {"cell": {"a": 5.086, "b": 18.972, "c": 14.285}, "sites": [["Zr", "8f", 0, 0.0352, 0.174], ["Zr", "8f", 0, 0.1222, 0.9168], ["Zr", "8f", 0, 0.202, 0.6821], ["Fe", "8c", 0.25, 0.25, 0], ["Fe", "8e", 0.25, 0.1633, 0.25], ["Fe", "8f", 0, 0.0415, 0.6227], ["Si", "8d", 0.2406, 0, 0], ["Si", "8e", 0.25, 0.4169, 0.25], ["Si", "8f", 0, 0.0874, 0.3571], ["Si", "8f", 0, 0.1393, 0.5063], ["Si", "8f", 0, 0.1687, 0.1003], ["Si", "8f", 0, 0.2378, 0.3573]], "relaxed_in": "r²SCAN", "before_relaxation": {"source": "a calculated one from the Materials Project", "space_group": "Cmce", "cell": {"a": 5.135, "b": 18.869, "c": 14.227}, "sites": [["Zr", "8f", 0, 0.035, 0.1752], ["Zr", "8f", 0, 0.1238, 0.9176], ["Zr", "8f", 0, 0.2024, 0.6827], ["Fe", "8c", 0.25, 0.25, 0], ["Fe", "8e", 0.25, 0.1624, 0.25], ["Fe", "8f", 0, 0.0403, 0.6231], ["Si", "8d", 0.2442, 0, 0], ["Si", "8e", 0.25, 0.4166, 0.25], ["Si", "8f", 0, 0.0891, 0.3556], ["Si", "8f", 0, 0.1403, 0.5071], ["Si", "8f", 0, 0.1687, 0.1028], ["Si", "8f", 0, 0.235, 0.3566]]}}, "notes_on_the_results": {"notes": ["Another order lies about as low in the rougher runs, and the net moment is small, so the kind of order isn't decided.", "The relaxed crystal is itself among the listed phases, one from the Materials Project, and the Materials Project or the COD lists a sample in its space group.", "In its magnetic order, a distortion shifts atoms by up to 0.02 Å, which is averaged out in the structure that is given."]}, "run_times": {"relaxation_and_ground_state": ["The learned potential PET-OMat, first guess at the structure, which DFT may not use (48 atoms): 10 s on 4 vCPUs (AMD EPYC).", "r²SCAN single point, 60 runs: from 21 s (48 atoms, 80 k-points, light settings) to 5.5 min (96 atoms, 40 k-points, spin-polarised, light settings) on 16 vCPUs (AMD EPYC), summing to 1.8 h.", "r²SCAN relaxation, 7 runs: from 42 s (48 atoms, 81 k-points, 6 steps) to 6.6 min (48 atoms, 81 k-points, spin-polarised, 7 steps) on 16 vCPUs (AMD EPYC), summing to 23 min.", "r²SCAN single point, with its SCF unconverged, 20 runs (spin-polarised, light settings): from 6.3 min to 31 min (both of those: 48 atoms, 80 k-points) on 16 vCPUs (AMD EPYC), summing to 5.7 h.", "r²SCAN single point, 23 runs (spin-polarised, light settings): from 8.9 min (48 atoms, 80 k-points) to 88 min (96 atoms, 40 k-points) on 32 vCPUs, summing to 9.3 h.", "r²SCAN single point, 3 runs (spin-polarised, light settings): from 3.8 min (48 atoms, 80 k-points) to 19 min (96 atoms, 40 k-points) on 16 vCPUs (AMD EPYC), summing to 30 min.", "r²SCAN relaxation, with its SCF unconverged (96 atoms, 32 k-points, spin-polarised, 1 step): 3.5 h on 16 vCPUs (AMD EPYC).", "r²SCAN relaxation (96 atoms, 32 k-points, spin-polarised, 6 steps): 3.7 h on 32 vCPUs (AMD EPYC).", "r²SCAN single point with band energies (48 atoms, 144 k-points, bands at 146 k-points, spin-polarised): 6.3 min on 16 vCPUs (AMD EPYC).", "Together these used 608 vCPU-hours."]}}